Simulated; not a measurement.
{"formula": "MgTeO4", "space_group": "P2/c", "property": "spin–orbit splittings at the band edges", "method": {"name": "r²SCAN with spin–orbit coupling", "program": "dft", "known_error": "In our tests on 11 semiconductors with no atom heavier than tellurium, r²SCAN's split-off energies were typically 5% under the measured ones (in Carrier and Wei, arXiv:cond-mat/0403409), while its gaps are usually too narrow, and its spin splittings have had only one test against measurement (Sakano et al., arXiv:1205.3005)."}, "notes": ["The bands, and so the gap, were made self-consistent with spin–orbit coupling, with no atom moved.", "The crystal has an inversion, which with time reversal keeps every level twofold, so no band's spins are split.", "Coordinates of k are in the reciprocal axes of the conventional cell.", "The remaining notes are on the crystal's structure and ground state.", "The gap in r²SCAN is typically 20 to 30% too narrow, by our tests."], "structure": {"cell": {"a": 4.689, "b": 5.599, "c": 5.038, "beta": 93.11}, "sites": [["Mg", "2e", 0, 0.1526, 0.25], ["Te", "2f", 0.5, 0.6662, 0.25], ["O", "4g", 0.24, 0.1229, 0.5949], ["O", "4g", 0.2818, 0.395, 0.0665]], "relaxed_in": "r²SCAN", "starting_structure": "a calculated one from the Materials Project"}, "values": {"r²SCAN_gap_without_the_coupling_eV": 2.5, "r²SCAN_gap_with_the_coupling_eV": 2.51, "valence_top_at": "zone-boundary point k = (0, 0.5, 0)", "conduction_bottom_at": "Γ", "valence_spin_splitting_meV": 0, "valence_spin_splitting_coefficient_α_eV_Å": 0, "conduction_spin_splitting_meV": 0, "conduction_spin_splitting_coefficient_α_eV_Å": 0}, "ground_state": {"method": "r²SCAN", "program": "dft", "energy_above_hull_meV_per_atom": 0, "magnetic_order": "none"}, "notes_on_the_results": {"notes": ["Without the coupling, neither edge is a threefold level that lies clear of the other bands, so no split-off energy is given."]}, "run_times": {"this_property": ["r²SCAN+SOC single point with band energies (12 atoms, 72 k-points, with a search for the band edges): 2.5 min on 16 vCPUs (AMD EPYC)."]}}